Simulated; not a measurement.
{"formula": "Cu2MgGeTe4", "space_group": "I-42m", "property": "quasiparticle band gap", "method": {"name": "G₀W₀ from r²SCAN with the DFT code's correction for the incomplete basis, without phonons or spin–orbit coupling, but for the values that name the coupling", "program": "The DFT code, with the basis correction from", "known_error": "In our tests on 40 compounds of Cu, G₀W₀ from r²SCAN with the basis correction and the self-energy's diagonal alone missed 26 measured band gaps by 0.3 eV on average (by 14% in the median) and by 0.8 at worst, and was too wide in 6 and too narrow in 20. It lay from 0.19 eV below to 0.78 eV above the 14 measured optical gaps, which excitons can lower, and differed from them by 7% in the median. Spin–orbit coupling was included in those tests."}, "notes": ["For the gap with spin–orbit coupling, each band edge is moved as the coupling moves it in r²SCAN.", "Coordinates of k are in the reciprocal axes of the conventional cell.", "The remaining notes are on the crystal's structure and ground state.", "The ground state's two gaps alone don't show whether spin–orbit coupling has inverted the bands."], "caution": "Some of these results are doubtful; see the notes after them.", "structure": {"cell": {"a": 6.142, "c": 11.887}, "sites": [["Cu", "4d", 0, 0.5, 0.25], ["Mg", "2a", 0, 0, 0], ["Ge", "2b", 0, 0, 0.5], ["Te", "8i", 0.2379, 0.2379, 0.3636]], "relaxed_in": "r²SCAN+rVV10", "starting_structure": "a calculated one from the Alexandria database"}, "values": {"band_gap_eV": 0.92, "gap_type": "indirect, but nearly direct", "valence_top_at": "Γ", "conduction_bottom_at": "zone-boundary point k = (0.5, 0.5, 0)", "least_direct_gap_eV": 0.97, "least_direct_gap_at": "Γ", "numerical_error_eV": 0.26, "quasiparticle_weight_at_valence_top": 0.69, "quasiparticle_weight_at_conduction_bottom": 0.73, "gap_between_the_same_states_in_r²SCAN_eV": 0.37, "gap_between_the_same_states_with_bare_exchange_eV": 6.4, "band_gap_with_spin_orbit_eV": 0.78, "least_direct_gap_with_spin_orbit_eV": 0.8}, "ground_state": {"method": "r²SCAN+rVV10", "program": "dft", "energy_above_hull_meV_per_atom": 31, "band_gap_eV": 0.36, "band_gap_with_spin_orbit_eV": 0.21, "magnetic_order": "none"}, "notes_on_the_results": {"notes": ["G₀W₀ starts from r²SCAN without rVV10, whose gap on this structure is 0.37 eV.", "Other k-points, in another valley or along a flat band, lie so near an edge in energy that whether the gap is direct is too close to tell. Taken at face value, the conduction band is 0.04 eV higher at Γ than at the zone-boundary point k = (0.5, 0.5, 0).", "On 64 k-points, with the screening and the empty bands cut off at 100 eV, G₀W₀'s gap is an unconverged 0.62 eV between the final edge states. Extrapolating the mesh, from 32 and 64 points, changes that by +0.07 eV. The DFT code's own correction for the incomplete basis, taken from two further runs on that finer mesh, one without it and one with it and with the program's own choice of bands and screening cutoff, changes it by +0.24 eV. The numerical error is about ±0.26 eV, mostly from the basis. The basis's share of that error isn't measured for this crystal, but is taken as 40% of the correction, and at least 0.25 eV.", "The compact d levels of Cu converge very slowly with the basis in GW, so where they form a band edge, the gap rests on the DFT code's correction for that basis, and may be off by a few tenths of an eV.", "With the coupling, r²SCAN's least direct gap is 0.26 eV. Its bands are taken not to be inverted, since the states on the gap's two sides don't exchange their weights on the elements.", "As is usual, this G₀W₀ takes only the self-energy's diagonal, and linearises the quasiparticle equation. The weights Z are from the runs without the basis correction.", "The DFT code gives the quasiparticle levels and their correction for the basis, and our own scripts extrapolate them in k-points and interpolate them onto a denser mesh of k-points."]}, "run_times": {"this_property": ["G₀W₀@r²SCAN quasiparticle energies with their ground state (8 atoms, 32 k-points, 572 bands, 100 eV screening cutoff): 44 s on 4 vCPUs (AMD EPYC).", "G₀W₀@r²SCAN quasiparticle energies with their ground state (8 atoms, 4×4×4 k-mesh, 572 bands, 100 eV screening cutoff): 27 s on 16 vCPUs (AMD EPYC).", "r²SCAN+rVV10 single point with band energies, 2 runs (8 atoms, 5×5×5 k-mesh): 8 s (bands at 10 k-points) and 10 s (bands at 1 k-point) on 4 vCPUs (AMD EPYC).", "G₀W₀@r²SCAN quasiparticle energies without the basis correction, with their ground state (8 atoms, 4×4×4 k-mesh, 572 bands, 100 eV screening cutoff): 93 s on 4 vCPUs (Intel Xeon).", "G₀W₀@r²SCAN quasiparticle energies with the basis correction, with their ground state (8 atoms, 4×4×4 k-mesh, 356 bands, 100 eV screening cutoff): 68 s on 4 vCPUs (Intel Xeon).", "r²SCAN single point, 2 runs (8 atoms): 12 s (75 k-points) and 17 s (200 k-points) on 4 vCPUs (Intel Xeon 6975P-C).", "r²SCAN single point with band energies, 2 runs (8 atoms, 5×5×5 k-mesh): 22 s (bands at 7 k-points) and 72 s (bands at 70 k-points) on 4 vCPUs.", "r²SCAN+SOC single point with band energies, 2 runs (8 atoms, 75 k-points): 22 s (bands at 9 k-points) and 85 s (with a search for the band edges over many further k-points) on 4 vCPUs.", "r²SCAN single point with band energies, 2 runs (8 atoms): 7 s (75 k-points, bands at 9 k-points) and 11 s (5×5×5 k-mesh, bands at 1 k-point) on 4 vCPUs.", "Together these used 39 vCPU-minutes."]}}